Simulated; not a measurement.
{"film": "amorphous In–Ga oxide (In:Ga = 3:1)", "defect": "one H in an oxygen vacancy", "method": "Plane-wave PAW DFT in VASP 6.6.1, with the potentials In_d, Ga_d_GW, Zn, O and H, at 450 eV, in a periodic amorphous cell of about 72 metal atoms, made self-consistent at the one k-point (¼, ¼, ¼). Each run begins with a rough one in PBEsol, which in a charged cell gives a BRMIX warning, as it starts from neutral atoms. Every run is a single point at a structure that r²SCAN relaxed in our DFT code, in a cell that a learned potential had quenched. A defect's structure is a minimum from a search about one site. It needn't be the lowest there, nor its charge the stable one. The cell has one defect for about 100 O, and a uniform background cancels any charge. Its O are matched to the perfect film's by the least movement, which also names any vacant site, and a distance from the defect is from the nearest of that site and its H. r²SCAN and LAK are meta-GGAs, and HSE06 is a screened hybrid. A shift is a core electron's binding energy, as XPS sees it, less its element's mean in the perfect cell. An initial-state shift has no hole, and is that of the depth of r²SCAN's 1s level, for the metals too. A shift with the hole comes from the cost in total energy of taking an electron from one atom's O 1s, In 3d, Ga 2p or Zn 2p shell and out of the cell, while the valence electrons relax, without spin, and the atoms and the other core electrons are held. That cost less the 1s level's depth is set against its mean over eight O, or two atoms of that metal, drawn at random from the perfect cell, and the difference is added to the initial-state shift. A defect's cell is aligned with the perfect one on the levels of the half of the atoms that lie furthest from the defect. The atoms described are any hydroxyl's O, the nearest metal to any H on metal and, where electrons are trapped, the nearby metal or pair of metals whose spheres gain most s electrons in r²SCAN. Beside an H, those must also match the metals that hold the electrons in our DFT code. If that leaves no O or no metal, the most changed one is added, which is that within 4 Å whose 1s level the defect moves most, up or down. In, Ga and Zn count as bonded to O within 2.65, 2.35 and 2.5 Å, and to H within 2.45, 2.2 and 2.25, and H to O within 1.3.", "film's_making": "The film is modelled by 8 cubic, periodic and stoichiometric cells of 180 atoms, with no surface and no hydrogen of their own. A learned potential cooled each from a melt, at 10 K/ps from 1,900 to 700 K, at no pressure. r²SCAN relaxed the cells to zero pressure, though a cube keeps a shear stress of about 1 GPa, and aged them: it put a vacancy (neutral, and +2) or a proton at each O, or a hydride beside each metal atom, relaxed, undid that and relaxed again, and kept any form that was over 0.04 eV lower with no O–O or metal–metal bond. A wider search can still find lower ones. A sputtered or ALD film isn't made so, and its structure may differ.", "known_errors": "An initial-state shift can have the wrong sign beside a defect: in our first 450 or so defects, r²SCAN's hole added 0.4 to 1.0 eV at a hydroxyl, and took 0.3 to 1.0 eV from a metal with trapped electrons, 0.2 ± 0.1 from a hydride's metal and 0.1 ± 0.2 from an O beside a vacancy. Beside a charged defect that was alone, with no free carriers, the shifts would be roughly 0.2 eV higher for each positive charge and lower for each negative one, which can be 100% of them, and that isn't added. The few drawn atoms leave the zero of the shifts with a hole unsure by about 0.04 eV, or 8% of a shift of 0.5 eV. In five defects' cells, a cutoff of 600 eV or four k-points moved r²SCAN's shifts by at most 0.01 eV, or 2% of their mean size. Between gases, such shifts were within about 5% of those of PySCF with all electrons, though each metal had only two or three gases. No larger cell was tried, and no second code has repeated a film.", "lab_check": "Against hydroxyls' measured O 1s shifts in eight crystalline hydroxides and oxyhydroxides, r²SCAN's were 14% (0.16 eV) off on average, mostly too small, which passes our bar of 25%. LAK's and HSE06's were 12% off. In amorphous InGaZnO₄, ZnGa₂O₄ and ZnAl₂O₄, seven separations of O 1s from a metal's line, less the same in that metal's own oxide, were 92% (0.23 eV) off in r²SCAN, which misses that bar, though the sources themselves scatter by 0.1 to 0.3 eV. The shifts of metal–metal bonds in GaSe and InSe had the right sign and were 33% too small, but are too few for a test. No shift at a vacancy or a hydride was checked.", "series": "XPS shifts: single H atoms in oxygen vacancies in amorphous In–Ga oxide (In:Ga = 3:1)", "cell": {"name": "cell 3, site 142", "atoms_with_no_defect": "In54 Ga18 O108", "side_Å": 13.35, "film's_density_g/cm³": 6.51}, "charge": "+1", "hydrogen_is": "H on metal", "metals_about_the_vacant_site_in_the_perfect_film": "InGa2", "atoms_within_4_Å_of_the_defect_or_described_below,_by_their_numbers_in_this_cell,_xyz_in_Å": "the vacant site: 0.33 -0.18 0.00; H 179: 0.00 0.00 0.00; Ga 70: -0.09 0.79 1.40; In 19: -1.45 0.18 -1.46; Ga 56: 2.34 0.64 -0.08; O 168: 1.71 0.72 1.76; O 80: 0.14 1.40 -2.30; O 110: -2.48 -1.20 -0.29; O 150: -1.06 -0.19 2.60; O 178: 2.48 -0.14 -1.82; O 98: -0.44 -1.54 -2.45; O 137: -2.51 1.65 -0.38; O 92: -0.51 2.55 1.58; O 169: 1.97 2.36 -0.47; In 49: -1.87 -1.98 1.49; Ga 63: 0.23 -3.05 -1.51; In 52: 1.07 -0.32 -3.32; O 148: -0.91 -3.38 -0.14; O 104: 1.95 -3.09 -0.98; O 139: 3.82 -0.37 0.36; Ga 61: 1.05 3.14 -2.02; In 13: 3.62 -1.87 -1.29", "atoms": [{"line": "O 1s of atom 168", "is": "the most changed O within 4 Å", "neighbours_(and_how_many_O_each_metal_has)": "Ga at 1.84 Å (3 O), Ga at 1.95 Å (4 O), In at 2.20 Å (6 O)", "from_the_defect_Å": 2.4, "in_the_perfect_film": "Ga at 1.82 Å (4 O), In at 2.13 Å (6 O), In at 2.28 Å (6 O)", "moved_from_there_Å": 0.5, "initial-state_shift_in_r²SCAN_eV": 0.47, "of_which_the_change_from_the_perfect_film_eV": 0.57, "shift_with_the_hole_eV": {"r²SCAN": 0.58, "LAK": 0.61, "HSE06": 0.59}}, {"line": "Ga 2p of atom 70", "is": "the nearest metal to an H on metal", "neighbours": "O at 1.82, 1.82 and 1.84 Å; H at 1.61 Å; nearest metal Ga at 2.85 Å", "from_the_defect_Å": 1.61, "in_the_perfect_film": "O at 1.82, 1.82, 1.83 and 1.84 Å; nearest metal Ga at 2.80 Å", "moved_from_there_Å": 0.14, "initial-state_shift_in_r²SCAN_eV": 0.62, "of_which_the_change_from_the_perfect_film_eV": 0.61, "shift_with_the_hole_eV": {"r²SCAN": 0.48, "LAK": 0.48, "HSE06": 0.48}}], "other_atoms_within_4_Å": {"columns": "the atom (and its neighbours), its distance from the defect in Å, its initial-state shift in r²SCAN, and the change in that from the perfect film, in eV", "rows": ["In 19 (5 O and 1 H, was 6 O) 2.06 -0.16 0.37", "Ga 56 (4 O) 2.17 0.78 0.46", "O 80 (In3Ga) 2.69 -0.14 0.12", "O 110 (In3) 2.77 -0.58 0.11", "O 150 (In3Ga) 2.81 0.79 0.06", "O 178 (In2Ga, was In3Ga) 2.82 0.42 -0.03", "O 98 (In3Ga) 2.91 0.48 0.07", "O 137 (In3) 3.03 -0.36 0.12", "O 92 (In2Ga) 3.04 0.50 0.41", "O 169 (InGa2) 3.06 0.08 0.21", "In 49 (6 O) 3.10 0.32 0.07", "Ga 63 (4 O) 3.24 -0.18 0.03", "In 52 (5 O) 3.40 -0.34 0.02", "O 148 (InGa2) 3.44 -0.31 -0.01", "O 104 (In2Ga) 3.47 -0.07 0.02", "O 139 (In2Ga2, was InGa2) 3.51 0.57 0.15", "Ga 61 (5 O) 3.88 -0.15 0.06", "In 13 (6 O) 3.92 0.04 0.06"]}, "initial-state_shifts_in_r²SCAN_of_the_cell's_107_O": {"mean_change_from_the_perfect_film_of_the_12_within_4_Å_eV": 0.15, "greatest_eV": {"here": 0.79, "at_the_same_sites_in_the_perfect_film": 0.73}, "number_over_+0.8_eV": {"here": 0, "at_the_same_sites_in_the_perfect_film": 0}}, "rough_addition_to_the_shifts_beside_the_defect_if_it_were_alone,_with_no_background_or_free_carriers,_as_a_point_charge_in_the_film's_calculated_static_permittivity_eV": 0.17, "mean_seconds_for_one_hole_on_16_vCPUs,_with_the_last_two_starting_from_r²SCAN's_orbitals": {"the start in PBEsol": 342, "r²SCAN": 551, "LAK": 734, "HSE06": 3002}, "run_times": ["r²SCAN ground state, with core levels and field gradients, in VASP, 2 runs (180 atoms): 660 to 924 s each on 16 vCPUs (AMD EPYC, Intel Xeon).", "single points with a core hole in r²SCAN, then LAK, then HSE06, in VASP, 2 runs (180 atoms): 4,220 to 5,045 s each on 16 vCPUs (AMD EPYC).", "LAK ground state, with core levels and field gradients, in VASP (180 atoms): 732 s on 16 vCPUs (AMD EPYC).", "HSE06 ground state, with core levels and field gradients, in VASP (180 atoms): 3,988 s on 16 vCPUs (AMD EPYC)."]}